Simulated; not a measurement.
{"formula": "Na2ZnGeO4", "space_group": "Pc", "property": "lattice thermal conductivity", "of": {"temperature_K": 600}, "method": {"name": "the phonons' Boltzmann equation with three-phonon, four-phonon and isotope scattering, and wave-like tunnelling between branches, on forces from r²SCAN", "program": "The DFT code, phono3py 4.13 and FourPhonon 1.3, with our own scripts for the force constants", "known_error": "In our test of r²SCAN near 300 K on 7 crystals with such strongly damped phonons, it was typically a factor of 1.4 from the measured value, and mostly too low."}, "notes": ["The conductivity is a mean over directions, for the perfect lattice as it is at 0 K, whether or not that survives to this temperature.", "The force constants were fitted to the forces in 142 randomly displaced supercells, with Born charges found by perturbation theory with r²SCAN.", "The strongest bonds set the cubic forces' share, which says little of a loosely held atom.", "The carriers' medians are weighted by the heat that each mode carries, and that of the free path needn't be the product of the other two. These medians follow whichever modes still carry the heat, so more scattering can raise them.", "Branches are counted from the lowest at each wavevector.", "The phonons' mesh has 405 wavevectors, and a listed mode's share of the heat is that of all its equivalent wavevectors together. The modes nearest Γ also stand for the longer waves that the mesh misses, so their shares, and those of the lowest frequencies, depend on the mesh. The four-phonon rates are sampled at random, so the lifetime and share of a mode that is scattered mostly that way can be far off.", "Tunnelling between branches is in the conductivity, and is left out of the shares of the heat and of the medians.", "An element's sites are numbered in the order in which the structure lists them.", "Wavevectors q are in the reciprocal axes of the conventional cell.", "The remaining notes are on the crystal's structure and ground state.", "The gap in r²SCAN is typically 20 to 30% too narrow, by our tests."], "caution": "Some of these results are doubtful; see the notes after them.", "structure": {"cell": {"a": 5.314, "b": 5.573, "c": 8.9, "beta": 126.57}, "sites": [["Na", "2a", 0, 0.1793, 0], ["Na", "2a", 0.2526, 0.3197, 0.7552], ["Zn", "2a", 0.5157, 0.1864, 0.5054], ["Ge", "2a", 0.7675, 0.3157, 0.2527], ["O", "2a", 0.1222, 0.2939, 0.2784], ["O", "2a", 0.4788, 0.1544, 0.0501], ["O", "2a", 0.658, 0.3795, 0.7268], ["O", "2a", 0.8331, 0.206, 0.4584]], "relaxed_in": "r²SCAN", "starting_structure": "a measured one from the Crystallography Open Database"}, "values": {"conductivity_W_per_m_K": 3.2, "conductivity_by_axis_W_per_m_K": {"a": 3.3, "b": 2.6, "c": 3.6}, "principal_conductivities_W_per_m_K": [2.6, 3.3, 3.7], "isotopically_pure_conductivity_W_per_m_K": 3.2, "conductivity_in_100_nm_grains_W_per_m_K": 2.6, "conductivity_by_axis_within_one_100_nm_grain_W_per_m_K": {"a": 2.7, "b": 2.0, "c": 2.9}, "frequency_below_which_heat_is_carried_in_100_nm_grains_cm-1": {"50%": 60, "90%": 171}, "percent_of_heat_by_the_lowest_three_branches_in_100_nm_grains": 70, "lattice_thermal_diffusivity_mm2_per_s": 1.1, "isochoric_heat_capacity_MJ_per_m3_K": 2.92, "heat_carriers": {"median_free_path_nm": 25, "median_speed_km_per_s": 2.9, "median_lifetime_ps": 7.1, "percent_of_heat_capacity_that_carries_half_the_heat": 0.6}, "frequency_below_which_heat_is_carried_cm-1": {"50%": 52, "90%": 152}, "percent_of_heat_by_frequency_cm-1": {"0 to 40": 33, "40 to 60": 25, "60 to 80": 16, "80 to 100": 7, "100 to 120": 4, "120 to 140": 3, "140 to 160": 3, "160 to 180": 3, "180 to 200": 2, "over 200": 4}, "percent_of_heat_by_branch": {"1": 27, "2": 31, "3": 20, "4": 3, "5": 3, "6": 2, "7 to 48": 15}, "modes_that_carry_the_most_heat": [{"branch": 2, "at": "q = (0, 0, 1/5)", "equivalent_wavevectors": 2, "frequency_cm-1": 31, "speed_km_per_s": 3.3, "lifetime_ps": 34, "percent_of_heat": 2.7}, {"branch": 3, "at": "q = (1/9, 1/9, −1/5)", "equivalent_wavevectors": 4, "frequency_cm-1": 56, "speed_km_per_s": 5.3, "lifetime_ps": 7.9, "percent_of_heat": 2.5}, {"branch": 2, "at": "q = (0, 1/9, 1/5)", "equivalent_wavevectors": 4, "frequency_cm-1": 35, "speed_km_per_s": 3.0, "lifetime_ps": 23, "percent_of_heat": 2.5}, {"branch": 1, "at": "q = (1/9, 1/9, −1/5)", "equivalent_wavevectors": 4, "frequency_cm-1": 26, "speed_km_per_s": 3.5, "lifetime_ps": 18, "percent_of_heat": 2.4}, {"branch": 2, "at": "q = (0, 1/9, 0)", "equivalent_wavevectors": 2, "frequency_cm-1": 22, "speed_km_per_s": 3.2, "lifetime_ps": 39, "percent_of_heat": 2.3}, {"branch": 3, "at": "q = (1/9, 1/9, 0)", "equivalent_wavevectors": 4, "frequency_cm-1": 60, "speed_km_per_s": 5.5, "lifetime_ps": 6.4, "percent_of_heat": 2.2}, {"branch": 2, "at": "q = (1/9, 0, 0)", "equivalent_wavevectors": 2, "frequency_cm-1": 27, "speed_km_per_s": 3.8, "lifetime_ps": 20, "percent_of_heat": 2.1}, {"branch": 2, "at": "q = (1/9, 1/9, −1/5)", "equivalent_wavevectors": 4, "frequency_cm-1": 32, "speed_km_per_s": 3.3, "lifetime_ps": 18, "percent_of_heat": 2.1}], "heat_capacity_weighted_anharmonic_linewidth_percent_of_frequency": 5.2, "cubic_forces_at_classical_thermal_displacements_percent_of_harmonic": 27, "four_phonon_percent_of_heat_carrying_phonons_scattering": 16, "tunnelling_percent_of_conductivity": 18}, "ground_state": {"method": "r²SCAN", "program": "dft", "energy_above_hull_meV_per_atom": 0, "magnetic_order": "none"}, "notes_on_the_results": {"notes": ["The direction of the lowest principal value lies along b.", "The conductivity would be 17% higher without four-phonon scattering, and 1% lower in the relaxation-time approximation.", "Our own correction for the longest sound waves, which phono3py's mesh samples poorly, gives 14% of the conductivity.", "The grains' walls are taken to scatter every phonon. The conductivity in grains includes 0.58 W/(m K) of tunnelling, which was calculated again with the walls' scattering added to the modes' widths. The values by axis within one grain include tunnelling.", "Tunnelling isn't calculated again for the mean values without four-phonon scattering and with one isotope of each element, but is held at 0.57 W/(m K).", "By the fitted force constants, the lowest optical mode at Γ is 99 cm⁻¹, with 37% of its kinetic energy on Zn, 28% on O (12% on O4), 19% on Ge and 16% on Na; and the lowest mode of the waves that double the cell, at q = (1/2, 0, 0), is 63 cm⁻¹, with 39% of its kinetic energy on O (15% on O3), 37% on Na (20% on Na2 and 16% on Na1) and 22% on Zn. A mode can be low because its atoms are heavy, so these shares needn't show which atom is held most loosely.", "At 600 K its phonons are strongly damped. Heat then also shifts their frequencies, which is left out, and can change the value by a third or more.", "A separate calculation of its harmonic spectrum, by frozen waves, found no imaginary mode at its own wavevectors."]}, "run_times": {"this_property": ["Drawing of randomly displaced supercells: 4 s on 4 vCPUs (AMD EPYC).", "r²SCAN single point, 10 runs: from 9 s (64 atoms, 2×2×2 k-mesh) to 25 s (80 atoms, 2×2×2 k-mesh) on 16 vCPUs, summing to 2.2 min.", "r²SCAN single point, 136 runs: from 9 s to 79 s (both of those: 64 atoms, 4 k-points) on 4 vCPUs, summing to 57 min.", "r²SCAN DFPT permittivity and Born charges with their ground state (16 atoms, 48 k-points, further k-points of its own for the field's response): 74 s on 4 vCPUs (Intel Xeon Platinum 8488C).", "phono3py and FourPhonon, phonon Boltzmann transport with three-phonon scattering and randomly sampled four-phonon processes, after a fit of force constants to given forces (16 atoms, 405 three-phonon q-points): 6.0 min on 16 vCPUs (Intel Xeon).", "Together these used 6.1 vCPU-hours."]}}